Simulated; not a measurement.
{"formula": "La4CoInTe", "space_group": "Cmcm", "property": "plasma frequency and Fermi velocity", "method": {"name": "r²SCAN", "program": "The DFT code and BoltzTraP2 26.3.1", "known_error": "In our tests on 28 metals, its plasma frequencies missed the measured ones by 13% in the median and were mostly too high, most of all in the magnets Fe and FeSn, at 1.7 and 2.6 times the measured."}, "notes": ["BoltzTraP2 interpolated the bands from 1495 irreducible k-points. The sums over the Fermi surface are at 300 K, without spin–orbit coupling. The plasma frequency is Drude's, unscreened. All electrons are taken to have one mean free path λ, which isn't calculated. Correlations that make electrons heavier are left out."], "values": {"plasma_frequency_eV": 2.23, "rms_fermi_velocity_1e5_m_per_s": 2.93, "resistivity_times_mean_free_path_1e-16_ohm_m2": 31.1, "lowest_plasma_frequency_eV": 1.84, "highest_plasma_frequency_eV": 2.56, "resistivity_times_mean_free_path_along_best_axis_1e-16_ohm_m2": 24.8, "resistivity_times_mean_free_path_along_worst_axis_1e-16_ohm_m2": 44.1}, "structure": {"cell": {"a": 7.079, "b": 17.682, "c": 7.088}, "sites": [["La", "4c", 0, 0.0738, 0.25], ["La", "4c", 0, 0.4193, 0.25], ["La", "8d", 0.25, 0.25, 0], ["Co", "4c", 0, 0.252, 0.25], ["In", "4c", 0, 0.89, 0.25], ["Te", "4c", 0, 0.6096, 0.25]], "relaxed_in": "r²SCAN", "starting_structure": "a calculated one from the Alexandria database"}, "ground_state": {"method": "r²SCAN", "program": "dft", "energy_above_hull_meV_per_atom": 60, "magnetic_order": "none"}, "notes_on_the_results": {"notes": ["The plasma frequency is 2.56 eV along c, 2.24 along a and 1.84 along b, with a root mean square of 2.23. On their own k-mesh, these sums have 0.70 states per eV and atom at the Fermi level.", "The resistivity times λ is 24.8 × 10⁻¹⁶ Ω m² along c, 30.0 along a and 44.1 along b, with a harmonic mean of 31.1."]}, "run_times": {"this_property": ["r²SCAN single point with band energies, 10 runs (14 atoms, 120 k-points): from 21 s (bands at 37 k-points) to 3.0 min (bands at 748 k-points) on 16 vCPUs, summing to 13 min.", "BoltzTraP2, band interpolation and Boltzmann transport, 5 runs (14 atoms, 9 bands): from 2 s (37 irreducible k-points) to 12 s (1,495 irreducible k-points) on 4 vCPUs (AMD EPYC), summing to 21 s.", "Together these used 3.5 vCPU-hours."]}}